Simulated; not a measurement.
{"formula": "Sr2Pd3InSn4", "space_group": "P-4m2", "property": "electric field gradients and quadrupole couplings", "method": {"name": "r²SCAN", "program": "our DFT code", "known_error": "In our tests on 74 crystals, 83 quadrupole couplings of various elements lay typically 10% from the measured ones, and within 25% four times in five, though small ones can be far off."}, "notes": ["The gradients are for atoms at rest. Vzz is the tensor's principal value of largest size. A coupling is the size of eQVzz/h, for the isotope's tabulated quadrupole moment Q (Stone, IAEA, INDC(NDS)-0833, 2021). A site's number counts its element's sites in the structure's order.", "Spin–orbit coupling is left out, which can move the gradients at and beside In and Sn. In our tests it moved some heavy elements' by next to nothing, and Bi's in Bi₂Se₃ by over half."], "caution": "Some of these results are doubtful; see the notes after them.", "values": {"sites": {"Sr": {"Vzz_1e21_V_per_m2": 2.88, "asymmetry": 0.46, "isotope": "87Sr", "quadrupole_coupling_size_MHz": 21.3, "highest_NQR_line_MHz": 3.48}, "Pd1": {"Vzz_1e21_V_per_m2": -1.02, "asymmetry": 0.0, "isotope": "105Pd", "quadrupole_coupling_size_MHz": 16.3, "highest_NQR_line_MHz": 4.9}, "Pd2": {"Vzz_1e21_V_per_m2": -2.44, "asymmetry": 0.03, "isotope": "105Pd", "quadrupole_coupling_size_MHz": 38.9, "highest_NQR_line_MHz": 11.7}, "In": {"Vzz_1e21_V_per_m2": -5.63, "asymmetry": 0.0, "Vzz_axis": "along c", "isotope": "115In", "quadrupole_coupling_size_MHz": 105, "highest_NQR_line_MHz": 17.5}, "Sn1": {"Vzz_1e21_V_per_m2": -12.3, "asymmetry": 0.0}, "Sn2": {"Vzz_1e21_V_per_m2": -10.5, "asymmetry": 0.0}, "Sn3": {"Vzz_1e21_V_per_m2": 2.0, "asymmetry": 0.95}}}, "structure": {"cell": {"a": 4.581, "c": 11.554}, "sites": [["Sr", "2g", 0, 0.5, 0.2557], ["Pd", "1a", 0, 0, 0], ["Pd", "2g", 0, 0.5, 0.625], ["In", "1b", 0.5, 0.5, 0], ["Sn", "1c", 0.5, 0.5, 0.5], ["Sn", "1d", 0, 0, 0.5], ["Sn", "2g", 0, 0.5, 0.854]], "relaxed_in": "r²SCAN", "starting_structure": "a calculated one from the Alexandria database"}, "ground_state": {"method": "r²SCAN", "program": "our DFT code", "energy_above_hull_meV_per_atom": 26, "magnetic_order": "none"}, "notes_on_the_results": {"notes": ["By Löwdin's projections, In's p orbital along the axis of Vzz holds 0.76 electrons, and the two across it 0.70 each on average. These counts move charge from anions to cations, so they compare only between sites with like neighbours, and to about 0.03 electron. In our tests an imbalance of under 0.2 electron followed the gradient poorly.", "The gradient at Pd1 and Pd2 is what is left of large parts that cancel. In our repeats of gradients over 0.3 × 10²¹ V/m² that passed our other checks, our DFT code's and VASP's sizes differed by over a quarter at 3 of 36 sites of Pd and 12 of 55 of Pt.", "At Sr, Pd1, Pd2, Sn1, Sn2 and Sn3, a coarser mesh of k-points may change the gradient by up to a quarter, or by 0.04 × 10²¹ V/m² where it is small.", "Where the asymmetry is near 1, Vzz's sign and axis say little."]}, "run_times": {"this_property": ["Our DFT code, r²SCAN single point with electric field gradients, 2 runs (10 atoms): 20 s (768 k-points) and 30 s (1,620 k-points) on 16 vCPUs (AMD EPYC).", "Our DFT code, r²SCAN single point (10 atoms, 384 k-points): 47 s on 4 vCPUs (AMD EPYC).", "Together these used 16 vCPU-minutes."]}}